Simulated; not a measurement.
{"series": "A metal's adatom takes a ligand from the terrace and desorbs (the metal and its face: Al on RuAl(110); the atoms of that element that it already has: 1; its other ligands, which are O atoms: 0; the atoms of that element on the cell's terrace: 4)", "what_changes": "the element that it takes", "about": "These values are gathered from the members' own records, and the series may have further members that aren't given here. A pair of members is compared in the methods that have both. The methods disagree on it if two put it in opposite orders, each by more than any stated margin, and it's otherwise too close to tell if one is within that margin. Signs are counted likewise. A percentage is null where the mean size is within the margin. Agreement between methods doesn't show that they're right.", "quantities": [{"quantity": "the barrier to the ligand's uptake, from the lowest earlier minimum, in eV", "methods_and_checks": ["Plane-wave PAW DFT on slabs in the DFT code, with no zero-point terms. A learned potential proposed the structures, r²SCAN+rVV10 converged them, and any other method is a single point on those. This sort of step hasn't been checked against measurements. In a related check of 14 measured bonds of H, O, Cl and I atoms to metals, r²SCAN+rVV10 overbound by a mean 12% (28% in the four with a halogen), where RPBE erred by 5%. RPBE has no dispersion term, so can put a state that dispersion binds, as it does a large adsorbed molecule, far too high. The methods' agreement is therefore also counted without it. Each member's path starts from just one arrangement. So a difference of several tenths of an eV, or as much as a barrier itself, may only reflect the side from which the ligand comes, or a missed path."], "members": [{"member": "F", "note": "Its own record lists a doubt. It counts from a form of the surface 0.12 eV below the prepared one.", "r²SCAN+rVV10": 0.1, "rev-vdW-DF2": 0.1, "RPBE": 0.04}, {"member": "Cl", "note": "Its own record lists a doubt. It counts from a form of the surface 0.12 eV below the prepared one.", "r²SCAN+rVV10": 0.35, "rev-vdW-DF2": 0.28, "RPBE": 0.19}, {"member": "Br", "note": "Another ligand's bond also changes on the way, so the path isn't that of this uptake alone."}], "agreement": {"margin": 0.03, "all methods but RPBE": {"on_each_member's_sign": {"agree": 2, "disagree": 0}, "on_each_pair's_order": {"agree": 1, "disagree": 0}}, "all methods": {"on_each_member's_sign": {"agree": 2, "disagree": 0}, "on_each_pair's_order": {"agree": 1, "disagree": 0}}, "rev-vdW-DF2 against r²SCAN+rVV10": {"on_each_member's_sign": {"agree": 2, "disagree": 0}, "on_each_pair's_order": {"agree": 1, "disagree": 0}, "mean_difference": -0.035, "mean_absolute_difference_as_percent_of_the_mean_size": 15.6, "mean_absolute_difference_in_changes_between_members_as_percent_of_their_mean_size": 28.0}, "RPBE against r²SCAN+rVV10": {"on_each_member's_sign": {"agree": 2, "disagree": 0}, "on_each_pair's_order": {"agree": 1, "disagree": 0}, "mean_difference": -0.11, "mean_absolute_difference_as_percent_of_the_mean_size": 48.9, "mean_absolute_difference_in_changes_between_members_as_percent_of_their_mean_size": 40.0}}}, {"quantity": "the reaction energy of the ligand's uptake, to the lowest adsorbed product found, in eV", "methods_and_checks": ["Plane-wave PAW DFT on slabs in the DFT code, with no zero-point terms. A learned potential proposed the structures, r²SCAN+rVV10 converged them, and any other method is a single point on those. This sort of step hasn't been checked against measurements. In a related check of 14 measured bonds of H, O, Cl and I atoms to metals, r²SCAN+rVV10 overbound by a mean 12% (28% in the four with a halogen), where RPBE erred by 5%. RPBE has no dispersion term, so can put a state that dispersion binds, as it does a large adsorbed molecule, far too high. The methods' agreement is therefore also counted without it."], "members": [{"member": "F", "note": "Its own record lists a doubt. It counts from a form of the surface 0.12 eV below the prepared one.", "r²SCAN+rVV10": -0.39, "rev-vdW-DF2": -0.4, "RPBE": -0.5}, {"member": "Cl", "note": "Its own record lists a doubt. It counts from a form of the surface 0.12 eV below the prepared one.", "r²SCAN+rVV10": 0.27, "RPBE": 0.1}, {"member": "Br", "note": "Its own record lists a doubt.", "r²SCAN+rVV10": 0.45, "rev-vdW-DF2": 0.33, "RPBE": 0.22}]}, {"quantity": "the desorption energy of the lowest adsorbed product found, in eV", "methods_and_checks": ["Plane-wave PAW DFT on slabs in the DFT code, with no zero-point terms. A learned potential proposed the structures, r²SCAN+rVV10 converged them, and any other method is a single point on those. This sort of step hasn't been checked against measurements. In a related check of 14 measured bonds of H, O, Cl and I atoms to metals, r²SCAN+rVV10 overbound by a mean 12% (28% in the four with a halogen), where RPBE erred by 5%. RPBE has no dispersion term, so can put a state that dispersion binds, as it does a large adsorbed molecule, far too high. The methods' agreement is therefore also counted without it."], "members": [{"member": "F", "note": "Its own record lists a doubt.", "r²SCAN+rVV10": 3.55, "rev-vdW-DF2": 3.26, "RPBE": 2.74}, {"member": "Cl", "note": "Its own record lists a doubt.", "r²SCAN+rVV10": 3.82, "rev-vdW-DF2": 3.51, "RPBE": 2.65}, {"member": "Br", "note": "Its own record lists a doubt.", "r²SCAN+rVV10": 3.94, "rev-vdW-DF2": 3.61, "RPBE": 2.65}], "agreement": {"margin": 0.03, "all methods but RPBE": {"on_each_member's_sign": {"agree": 3, "disagree": 0}, "on_each_pair's_order": {"agree": 3, "disagree": 0}}, "all methods": {"on_each_member's_sign": {"agree": 3, "disagree": 0}, "on_each_pair's_order": {"agree": 0, "disagree": 2, "too_close_to_tell": 1}}, "rev-vdW-DF2 against r²SCAN+rVV10": {"on_each_member's_sign": {"agree": 3, "disagree": 0}, "on_each_pair's_order": {"agree": 3, "disagree": 0}, "mean_difference": -0.31, "mean_absolute_difference_as_percent_of_the_mean_size": 8.2, "mean_absolute_difference_in_changes_between_members_as_percent_of_their_mean_size": 10.3}, "RPBE against r²SCAN+rVV10": {"on_each_member's_sign": {"agree": 3, "disagree": 0}, "on_each_pair's_order": {"agree": 0, "disagree": 2, "too_close_to_tell": 1}, "mean_difference": -1.09, "mean_absolute_difference_as_percent_of_the_mean_size": 28.9, "mean_absolute_difference_in_changes_between_members_as_percent_of_their_mean_size": 123.1}}}, {"quantity": "the reaction energy, to the product in the gas, in eV", "methods_and_checks": ["Plane-wave PAW DFT on slabs in the DFT code, with no zero-point terms. A learned potential proposed the structures, r²SCAN+rVV10 converged them, and any other method is a single point on those. This sort of step hasn't been checked against measurements. In a related check of 14 measured bonds of H, O, Cl and I atoms to metals, r²SCAN+rVV10 overbound by a mean 12% (28% in the four with a halogen), where RPBE erred by 5%. RPBE has no dispersion term, so can put a state that dispersion binds, as it does a large adsorbed molecule, far too high. The methods' agreement is therefore also counted without it."], "members": [{"member": "F", "note": "Its own record lists a doubt. It counts from a form of the surface 0.12 eV below the prepared one.", "r²SCAN+rVV10": 3.16, "rev-vdW-DF2": 2.86, "RPBE": 2.24}, {"member": "Cl", "note": "Its own record lists a doubt. It counts from a form of the surface 0.12 eV below the prepared one.", "r²SCAN+rVV10": 4.09, "rev-vdW-DF2": 3.74, "RPBE": 2.75}, {"member": "Br", "note": "Its own record lists a doubt.", "r²SCAN+rVV10": 4.39, "rev-vdW-DF2": 3.94, "RPBE": 2.87}], "agreement": {"margin": 0.03, "all methods but RPBE": {"on_each_member's_sign": {"agree": 3, "disagree": 0}, "on_each_pair's_order": {"agree": 3, "disagree": 0}}, "all methods": {"on_each_member's_sign": {"agree": 3, "disagree": 0}, "on_each_pair's_order": {"agree": 3, "disagree": 0}}, "rev-vdW-DF2 against r²SCAN+rVV10": {"on_each_member's_sign": {"agree": 3, "disagree": 0}, "on_each_pair's_order": {"agree": 3, "disagree": 0}, "mean_difference": -0.367, "mean_absolute_difference_as_percent_of_the_mean_size": 9.5, "mean_absolute_difference_in_changes_between_members_as_percent_of_their_mean_size": 12.2}, "RPBE against r²SCAN+rVV10": {"on_each_member's_sign": {"agree": 3, "disagree": 0}, "on_each_pair's_order": {"agree": 3, "disagree": 0}, "mean_difference": -1.26, "mean_absolute_difference_as_percent_of_the_mean_size": 32.5, "mean_absolute_difference_in_changes_between_members_as_percent_of_their_mean_size": 48.8}}}]}